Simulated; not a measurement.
{"formula": "Ti6In2O", "space_group": "C2/m", "property": "magnetic ground state among collinear orders", "method": {"name": "r²SCAN", "program": "dft", "known_error": "On metals with no moment on V to Ni or in an f shell in our tests, it told rightly whether a magnet has a net moment or is an antiferromagnet in 4 of 7, gave moments to 7 of 18 that have no magnetic order, and made weak magnets' moments several times too large. Its competing phases and elements may have used one too. Put on one zero, their energies agreed within 0.13 meV per atom in nine of ten, but about one magnetic run in fifty ended in another state."}, "notes": ["The moments are spins alone, and a site's is that within a sphere whose radius is about 0.4 of its atom's shortest bond.", "A label such as Ti1 counts that element's sites, in the structure's order.", "r²SCAN can give a metal moments that are too large, or that the real one lacks, and can choose the wrong order."], "caution": "Some of these results are doubtful; see the notes after them.", "structure": {"cell": {"a": 10.444, "b": 5.845, "c": 4.804, "beta": 90.88}, "sites": [["Ti", "4i", 0.1685, 0, 0.2482], ["Ti", "8j", 0.0764, 0.2495, 0.7352], ["In", "4i", 0.3293, 0, 0.756], ["O", "2a", 0, 0, 0]], "relaxed_in": "r²SCAN", "starting_structure": "a calculated one from the Open Quantum Materials Database"}, "values": {"magnetic_order": "antiferromagnetic", "kind_of_order_is_decided_in_this_method": true, "net_moment_μB_per_formula_unit": 0.0, "site_moments_μB": {"Ti1": [0.24, -0.24], "Ti2": [0.51, -0.51]}, "list_of_orders": [{"order": "spins opposed in none of the Ti2–Ti2 pairs at 2.78 Å, all of the Ti1–Ti2 pairs at 2.84 Å, all at 2.94 Å, half at 2.99 Å, all at 3.03 Å, none of the Ti2–Ti2 pairs at 4.22 Å and none of the bridged Ti1–Ti1 pairs at 4.23 Å", "energy_meV_per_magnetic_atom": -10.6}, {"order": "spins opposed in all of the Ti2–Ti2 pairs at 2.78 Å and all at 4.22 Å (0.5 μB on only 2/3 of the Ti)", "energy_meV_per_magnetic_atom": -10.5}, {"order": "spins opposed in none of the Ti2–Ti2 pairs at 2.78 Å, all of the Ti1–Ti2 pairs at 2.84 Å, all at 2.94 Å, none at 2.99 Å, all at 3.03 Å, none of the Ti2–Ti2 pairs at 4.22 Å and none of the bridged Ti1–Ti1 pairs at 4.23 Å (0.2 to 0.5 μB on Ti)", "energy_meV_per_magnetic_atom": -9.0}, {"order": "spins opposed in all of the Ti1–Ti2 pairs at 2.84 Å, all at 2.94 Å, all at 2.99 Å, none at 3.03 Å, all of the Ti2–Ti2 pairs at 4.22 Å and all of the bridged Ti1–Ti1 pairs at 4.23 Å (0.2 μB on only 2/3 of the Ti)", "energy_meV_per_magnetic_atom": -1.1}, {"order": "parallel spins (0.2 μB on only 1/3 of the Ti)", "energy_meV_per_magnetic_atom": 0}]}, "ground_state": {"method": "r²SCAN", "program": "dft", "energy_above_hull_meV_per_atom": 0}, "notes_on_the_results": {"notes": ["By their coarse meshes of k-points, the list's energies can be several meV off.", "Spins are opposed in all of the Ti2–Ti2 pairs at 2.75 Å and in none at 2.92 Å. The spins form alternating (001) layers, 2.3 to 2.5 Å apart. The pairs that O bridges at over 140° are Ti–O–Ti at 4.20 Å (180°) and 4.22 Å (180°), all opposed.", "This is the lowest state found from 13 collinear starts. The list's distances and energies, per magnetic atom, are from rougher runs with fewer k-points, on the structure relaxed from parallel spins. The order that ends lowest has all of Ti2–Ti2 at 2.78 Å, none of Ti1–Ti2 at 2.84 Å, all at 2.94 Å, all at 2.99 Å, none at 3.03 Å, all of Ti2–Ti2 at 4.22 Å and all of bridged Ti1–Ti1 at 4.23 Å opposed. With the two compared states relaxed and with the full k-points, this state lies 18.8 meV per magnetic atom below parallel spins. The list leaves out further states, from −2.7 up. The atoms that count as magnetic here are 2/3 of the Ti."]}}